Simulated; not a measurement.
{"formula": "TiTaSi2Sb2", "space_group": "P4mm", "property": "electric field gradients and quadrupole couplings", "method": {"name": "r²SCAN", "program": "dft", "known_error": "In our tests on 74 crystals, 83 quadrupole couplings of various elements lay typically 10% from the measured ones, and within 25% four times in five, though small ones can be far off."}, "notes": ["The gradients are for atoms at rest. Vzz is the tensor's principal value of largest size. A coupling is the size of eQVzz/h, for the isotope's tabulated quadrupole moment Q (Stone, IAEA, INDC(NDS)-0833, 2021). A site's number counts its element's sites in the structure's order.", "Spin–orbit coupling is left out, which can move the gradients at and beside Ta and Sb. In our tests it moved some heavy elements' by next to nothing, and Bi's in Bi₂Se₃ by over half."], "caution": "Some of these results are doubtful; see the notes after them.", "structure": {"cell": {"a": 3.63, "c": 8.2}, "sites": [["Ti", "1a", 0, 0, 0], ["Ta", "1b", 0.5, 0.5, 0.4784], ["Si", "2c", 0.5, 0, 0.2382], ["Sb", "1a", 0, 0, 0.6297], ["Sb", "1b", 0.5, 0.5, 0.8626]], "relaxed_in": "r²SCAN", "starting_structure": "a calculated one from the Open Quantum Materials Database"}, "values": {"sites": {"Ti": {"Vzz_1e21_V_per_m2": -2.09, "asymmetry": 0.0, "isotope": "49Ti", "quadrupole_coupling_size_MHz": 12.5, "highest_NQR_line_MHz": 2.68}, "Ta": {"Vzz_1e21_V_per_m2": -14.0, "asymmetry": 0.0, "isotope": "181Ta", "quadrupole_coupling_size_MHz": 1071, "highest_NQR_line_MHz": 230}, "Si": {"Vzz_1e21_V_per_m2": -4.76, "asymmetry": 0.04}, "Sb1": {"Vzz_1e21_V_per_m2": 4.2, "asymmetry": 0.0, "Vzz_axis": "along c (towards a neighbouring Ti)", "isotope": "121Sb", "quadrupole_coupling_size_MHz": 55.2, "highest_NQR_line_MHz": 16.6}, "Sb2": {"Vzz_1e21_V_per_m2": 16.4, "asymmetry": 0.0, "Vzz_axis": "along c", "isotope": "121Sb", "quadrupole_coupling_size_MHz": 215, "highest_NQR_line_MHz": 64.6}}}, "ground_state": {"method": "r²SCAN", "program": "dft", "energy_above_hull_meV_per_atom": 46, "magnetic_order": "none"}, "notes_on_the_results": {"notes": ["By Löwdin's projections, Sb1's p orbital along the axis of Vzz holds 1.13 electrons, and the two across it 1.13 each on average; Sb2's p orbital along the axis of Vzz holds 1.07 electrons, and the two across it 1.19 each on average. These counts move charge from anions to cations, so they compare only between sites with like neighbours, and to about 0.03 electron. In our tests an imbalance of under 0.2 electron followed the gradient poorly.", "At Ti, Ta and Si, a coarser mesh of k-points may change the gradient by up to a quarter, or by 0.04 × 10²¹ V/m² where it is small."]}, "run_times": {"this_property": ["r²SCAN single point with electric field gradients (6 atoms, 3,584 k-points): 11 s on 16 vCPUs (AMD EPYC).", "r²SCAN single point with electric field gradients (6 atoms, 1,690 k-points): 22 s on 4 vCPUs (AMD EPYC).", "r²SCAN single point (6 atoms, 784 k-points): 16 s on 4 vCPUs (AMD EPYC).", "Together these used 5.5 vCPU-minutes."]}}